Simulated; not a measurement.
{"formula": "C6H16Cl4MnN2", "space_group": "P2_1/m", "property": "orbital make-up of the electronic states", "method": {"name": "r²SCAN+rVV10, with Löwdin's projections of the states", "program": "our DFT code", "known_error": "In our tests on 61 crystals, our DFT code and VASP agreed within 0.05 eV on a centre and 1 point on a share nine times in ten, but another choice of orbitals often changes a share by 10 to 60% of itself, and typically moves a centre by 0.1 eV, or by 0.3 for an early metal's d and 0.7 for a metal's p."}, "notes": ["Our DFT code projects the states on free atoms' orbitals, made orthogonal by Löwdin's method, and our own script averages over energy, so counts and shares are approximate.", "A shell's centre is the mean energy of the middle 80% of its filled states, over all its element's atoms, and its marks are the means around their 10% and 90% points. Its count includes its share of the bonds, so a formally empty shell has one too.", "Energies are from the valence-band top, and states are counted down to −12 eV. A shell may have gaps between its marks, so its centre is a mean and needn't be a level. Weight in a distant band can pull a mark far out, and the centre too.", "The shares of the highest filled and the lowest empty state are means over any states that are degenerate with them. Those within 0.3 eV can differ, since a flatter band nearby can outweigh that state.", "The rest of the states lies in shells that aren't named, such as most elements' outer s, or in no orbital, as between the atoms. Most metals' empty p shells aren't projected on, so their neighbours' counts and shares take in part of that weight.", "The remaining notes are on the crystal's structure and ground state.", "Without a U, the gap in r²SCAN+rVV10 of a compound with moments on an open d shell can be several times too narrow.", "r²SCAN+rVV10 can choose the wrong magnetic order, or give one to a crystal that really has none."], "caution": "Some of these results are doubtful; see the notes after them.", "values": {"filled_shells": {"N 2p": {"electrons_per_atom": 2.8, "centre_eV": -7.61, "lower_mark_eV": -11.0, "upper_mark_eV": -4.5}, "H 1s": {"electrons_per_atom": 0.6, "centre_eV": -5.95, "lower_mark_eV": -9.3, "upper_mark_eV": -4.5}, "Mn 3d": {"electrons_per_atom": 5.3, "centre_eV": -1.56, "lower_mark_eV": -3.3, "upper_mark_eV": -0.1}, "C 2p": {"electrons_per_atom": 2.9, "centre_eV": -6.07, "lower_mark_eV": -8.8, "upper_mark_eV": -4.3}, "Cl 3p": {"electrons_per_atom": 5.7, "centre_eV": -2.16, "lower_mark_eV": -3.4, "upper_mark_eV": -1.0}}, "shares_within_0.3_eV_of_the_valence_band_top_percent": {"Mn 3d": 52, "Cl 3p": 45, "C 2p": 1, "the rest": 2}, "shares_within_0.3_eV_of_the_conduction_band_bottom_percent": {"Mn 3d": 84, "Cl 3p": 6, "H 1s": 2, "C 2p": 1, "the rest": 7}, "shares_of_the_highest_filled_state_percent": {"Mn 3d": 50, "Cl 3p": 47, "C 2p": 1, "the rest": 2}, "shares_of_the_lowest_empty_state_percent": {"Mn 3d": 87, "Cl 3p": 5, "H 1s": 1, "C 2p": 1, "the rest": 6}}, "structure": {"cell": {"a": 5.931, "b": 14.277, "c": 6.855, "beta": 90.11}, "sites": [["N", "4f", 0.0422, 0.081, 0.3762], ["H", "4f", 0.0317, 0.6339, 0.5425], ["H", "4f", 0.0017, 0.1596, 0.1183], ["H", "4f", 0.0487, 0.042, 0.7697], ["H", "4f", 0.2134, 0.07, 0.1093], ["H", "4f", 0.2657, 0.544, 0.7572], ["H", "4f", 0.2678, 0.1742, 0.2421], ["H", "4f", 0.3061, 0.5141, 0.3977], ["H", "4f", 0.3435, 0.0912, 0.5358], ["Mn", "2e", 0.5379, 0.25, 0.7397], ["C", "4f", 0.1319, 0.5092, 0.6754], ["C", "4f", 0.1376, 0.1251, 0.1972], ["C", "4f", 0.2249, 0.0364, 0.4946], ["Cl", "2e", 0.1369, 0.25, 0.7055], ["Cl", "2e", 0.6577, 0.25, 0.4077], ["Cl", "4f", 0.3796, 0.6095, 0.105]], "relaxed_in": "r²SCAN+rVV10", "starting_structure": "a measured one from the Crystallography Open Database"}, "ground_state": {"method": "r²SCAN+rVV10", "program": "our DFT code", "energy_above_hull_meV_per_atom": 104, "magnetic_order": "antiferromagnetic"}, "notes_on_the_results": {"notes": ["What a shell has below the lowest energy that is counted, as in the 2s bands of N, O and F, is left out, so its count can be short. That limit may run through a band here, so the marks and centres of N 2p may depend on it.", "The remaining notes are on the crystal's structure and ground state.", "Its volume ends 6% smaller than in the measured structure from which it began. The calculation leaves out thermal and zero-point expansion."]}, "run_times": {"this_property": ["Our DFT code, r²SCAN+rVV10 single point with density of states (116 atoms, 36 k-points, 160-point k-mesh for the density of states, spin-polarised): 6.3 min on 16 vCPUs (AMD EPYC)."]}}